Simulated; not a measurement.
{"material": "amorphous SiO₂/largely crystalline HfO₂ with an oxide layer of 75% Pb and 25% Th", "family": "dipole layers between amorphous silica and largely crystalline hafnia", "design": {"dopant": "Pb", "codopant": "Th", "share": 25}, "added_cations_1e14_per_cm2": {"Pb": 5.44, "Th": 1.81}, "method": "Learned potentials made this structure. NEP89 quenched the two films, and PET-MAD relaxed them, and then, with every mass set to 25 u, melted the middle of the stack at 5000 K, held it at 3200 K for 4.5 ps, cooled it to 1400 K in 9 ps and then to 100 K, and relaxed it. r²SCAN at 500 eV (PAW, Γ point, dipole correction) then relaxed it for up to 12 steps, towards 0.12 eV/Å. Atoms tagged 0 stayed where the potentials put them, and those tagged 2 moved as one body. The undoped stacks' and crystalline oxides' values were calculated beforehand in the DFT code, with the same PAW files. A threshold shift is the vacuum step of a blank, which is the same stack with a layer of HfO₂, less this stack's.", "check_against_measurements": "This method missed its check: for six elements, differences between mean shifts were 0.32 V off, where 0.25 was allowed and predicting no change gives 0.44. That supports a large change's direction, and not its size. The other quantities are unchecked. No measured shift was compared for Pb. No measured shift was compared for Th.", "limits": "There is no silicon channel, gate metal or fixed charge, and the layer was put at the interface by hand. The potentials have no explicit long-range electrostatics. PET-MAD's energies favour large dipoles more than r²SCAN's do, so it probably exaggerates differences between layers. The slab's free faces can set its gap. The melt's height is fixed by an assumed volume for each oxide, which the added thickness mostly repeats.", "note": "This is one small glass. Its step scatters from glass to glass by 0.6 to 1.2 V, depending on the layer, so only the mean of many is a prediction. A state's shares are as the DFT code divides it among the atoms, and another division would give other shares.", "zero_of_the_shifts": "The blank only adds HfO₂ to HfO₂, which should shift nothing, yet its vacuum step lies 0.26 ± 0.05 V from that of the stack with no layer, for an unknown cause. So the zero of these shifts is unsure by about that much, and those from the blank were mostly more negative than the measured ones.", "threshold_shift_of_all_cells_V": {"mean": -0.705, "standard_error": 0.078, "cells": 128, "mean_from_the_stack_with_no_layer": -0.44}, "r2SCAN": {"vacuum_step_hafnia_less_silica_eV": 1.183, "slab_gap_eV": 1.901, "highest_filled_state_shares": {"O": 0.69, "Si": 0.01, "Hf": 0.02, "Th": 0.01, "Pb": 0.27}, "lowest_empty_state_shares": {"O": 0.32, "Si": 0.02, "Hf": 0.01, "Th": 0.0, "Pb": 0.65}, "threshold_shift_V": -2.827, "largest_force_left_eV_per_angstrom": 0.84, "dopants": {"Pb": {"effective_coordination_number": 3.32, "oxygen_bond_angstrom": 2.332, "share_of_its_oxygens_on_Si": 0.57, "share_of_its_oxygens_on_Hf": 0.52}, "Th": {"effective_coordination_number": 6.41, "oxygen_bond_angstrom": 2.374, "share_of_its_oxygens_on_Si": 0.15, "share_of_its_oxygens_on_Hf": 0.85}}, "Si_O_Si_bridges": 43, "oxygens_on_one_Si": 11, "O_O_bonds": 0}, "structure_from_the_learned_potentials": {"cell_angstrom": [10.5, 10.5, 29.0], "elements": "O Si Si O O Si Si O O Si O O Si O O O O O Si O O O O O O O O O Si O O Si O O O Si Si O O O Si O O O Si O O Si O O Si Si Si O Si O O O O Si O O Si Si Si O Si Si O O O O O O Hf O Hf Hf O O O O Hf Hf O Hf O O O O O O Hf Hf O O Hf Hf O O Hf O O Hf Hf O O O O Hf Hf O O Hf O O Hf O O O O O Hf O O Hf O Hf O Hf O O O O Hf O O O Hf O O O O Hf O O Th O O O Th Pb O O O Pb O Pb Pb Pb O Pb", "tags": "011101000001011010001111010101010000000011110111101000111001010111011001112211222121221112221211221122122221111211211122121212111222221211221121111111111111111111", "positions_angstrom": [[0.079, 10.281, 7.36], [7.995, 5.082, 11.015], [5.37, 6.248, 9.973], [1.109, 3.866, 9.588], [1.404, 2.57, 7.156], [6.73, 3.544, 8.824], [5.028, 10.358, 6.725], [2.867, 2.865, 5.046], [10.083, 4.404, 7.38], [9.795, 4.608, 5.769], [2.537, 8.238, 8.129], [7.977, 3.77, 9.917], [1.362, 2.436, 5.535], [10.278, 2.437, 14.25], [6.189, 10.217, 10.569], [9.0, 10.304, 5.201], [2.23, 7.912, 12.395], [5.268, 10.115, 8.304], [1.043, 3.939, 7.956], [8.203, 4.44, 5.417], [8.028, 9.308, 8.679], [6.432, 5.762, 11.175], [0.376, 9.816, 11.986], [0.084, 8.783, 9.563], [4.459, 1.349, 6.421], [1.46, 9.784, 14.308], [0.972, 0.906, 5.145], [6.139, 7.737, 9.382], [0.024, 10.211, 5.723], [2.657, 5.225, 11.619], [4.045, 9.175, 6.192], [6.068, 1.408, 10.992], [6.815, 3.069, 7.2], [0.403, 8.743, 5.202], [2.076, 5.134, 7.562], [9.358, 0.05, 8.413], [3.682, 5.298, 7.783], [0.218, 3.483, 5.008], [10.279, 6.094, 5.319], [7.656, 1.917, 5.082], [2.737, 6.811, 11.288], [10.002, 0.064, 16.432], [8.848, 6.208, 10.233], [2.984, 1.924, 13.946], [0.621, 7.326, 5.942], [4.022, 5.491, 9.338], [7.3, 1.62, 11.94], [6.436, 9.371, 9.177], [8.534, 8.85, 11.433], [2.228, 7.192, 5.731], [1.769, 9.454, 12.779], [4.264, 2.882, 5.892], [7.805, 0.562, 5.946], [8.265, 0.832, 7.492], [3.201, 1.564, 12.392], [5.954, 2.308, 9.587], [6.284, 5.152, 8.742], [6.435, 10.212, 5.942], [4.238, 3.925, 7.15], [2.041, 5.178, 16.463], [4.31, 6.599, 7.03], [1.664, 6.888, 10.041], [3.308, 7.849, 6.74], [1.625, 4.009, 11.209], [1.148, 7.806, 8.843], [9.613, 0.445, 9.943], [7.058, 3.302, 5.63], [9.842, 9.488, 10.838], [4.325, 7.169, 11.01], [5.545, 3.432, 5.013], [0.199, 7.421, 7.526], [2.846, 10.482, 12.129], [7.064, 0.27, 20.055], [4.487, 8.993, 18.289], [4.217, 3.764, 22.466], [0.335, 3.766, 23.941], [5.851, 9.049, 19.853], [3.214, 7.382, 18.472], [5.633, 5.518, 21.983], [3.103, 5.513, 22.178], [2.777, 0.262, 23.989], [4.498, 0.263, 20.246], [6.881, 2.013, 23.567], [0.469, 5.393, 19.86], [8.354, 5.514, 22.178], [6.882, 9.012, 23.567], [1.946, 9.084, 18.192], [9.718, 0.282, 20.276], [6.896, 3.841, 19.665], [8.026, 7.262, 23.99], [5.586, 3.766, 23.938], [5.63, 2.016, 21.981], [3.143, 3.669, 18.71], [1.632, 9.011, 23.568], [8.574, 4.226, 15.636], [9.725, 1.983, 18.291], [1.632, 5.512, 23.569], [4.218, 7.264, 22.468], [7.171, 9.034, 18.189], [9.757, 7.243, 20.378], [1.632, 2.013, 23.566], [0.336, 0.266, 23.94], [1.496, 4.925, 18.013], [9.469, 3.763, 22.466], [9.468, 7.265, 22.467], [0.335, 7.268, 23.943], [0.381, 2.017, 21.983], [1.77, 3.736, 20.188], [4.47, 2.068, 18.34], [8.438, 7.307, 18.712], [5.743, 5.569, 19.818], [3.104, 9.012, 22.178], [9.737, 3.737, 20.314], [9.893, 4.334, 14.186], [8.027, 0.262, 23.989], [0.906, 5.045, 15.303], [8.521, 0.267, 18.555], [4.487, 3.722, 20.345], [2.776, 7.26, 23.991], [3.103, 2.015, 22.177], [6.978, 7.292, 20.151], [8.353, 9.014, 22.178], [3.175, 0.273, 18.555], [2.778, 3.762, 23.992], [1.719, 7.128, 19.805], [9.467, 0.264, 22.465], [1.752, 0.253, 20.086], [5.92, 2.014, 19.778], [9.55, 5.62, 18.424], [4.217, 0.264, 22.466], [5.585, 0.268, 23.939], [0.383, 5.518, 21.984], [8.354, 2.014, 22.177], [5.585, 7.267, 23.942], [0.672, 8.989, 19.883], [0.382, 9.017, 21.982], [1.886, 1.975, 18.251], [0.405, 4.224, 12.206], [6.882, 5.512, 23.568], [5.632, 9.016, 21.984], [4.446, 7.341, 20.29], [3.183, 0.585, 16.468], [8.028, 3.762, 23.991], [0.545, 2.024, 19.858], [2.338, 2.558, 11.426], [4.732, 1.634, 11.85], [1.139, 1.208, 15.648], [7.163, 1.76, 18.028], [9.738, 8.945, 18.48], [8.562, 7.426, 16.542], [8.332, 3.807, 17.816], [4.561, 2.191, 15.713], [3.072, 3.869, 16.44], [4.168, 5.501, 18.522], [8.427, 4.588, 12.488], [9.423, 2.215, 11.841], [2.693, 6.665, 16.586], [0.106, 8.369, 16.236], [6.447, 7.586, 16.398], [8.199, 6.691, 8.238], [6.84, 5.953, 18.012], [6.589, 8.357, 12.175]]}, "structure_after_r2SCAN": {"cell_angstrom": [10.5, 10.5, 29.0], "elements": "O Si Si O O Si Si O O Si O O Si O O O O O Si O O O O O O O O O Si O O Si O O O Si Si O O O Si O O O Si O O Si O O Si Si Si O Si O O O O Si O O Si Si Si O Si Si O O O O O O Hf O Hf Hf O O O O Hf Hf O Hf O O O O O O Hf Hf O O Hf Hf O O Hf O O Hf Hf O O O O Hf Hf O O Hf O O Hf O O O O O Hf O O Hf O Hf O Hf O O O O Hf O O O Hf O O O O Hf O O Th O O O Th Pb O O O Pb O Pb Pb Pb O Pb", "tags": "011101000001011010001111010101010000000011110111101000111001010111011001112211222121221112221211221122122221111211211122121212111222221211221121111111111111111111", "positions_angstrom": [[0.079, 10.281, 7.36], [8.253, 5.282, 10.79], [5.43, 6.239, 9.907], [1.044, 3.807, 9.542], [1.404, 2.57, 7.156], [6.821, 3.618, 8.81], [5.028, 10.358, 6.725], [2.867, 2.865, 5.046], [10.083, 4.404, 7.38], [9.795, 4.608, 5.769], [2.537, 8.238, 8.129], [8.111, 3.938, 9.797], [1.362, 2.436, 5.535], [10.304, 2.576, 14.518], [6.4, 10.343, 10.513], [9.0, 10.304, 5.201], [2.313, 7.742, 12.314], [5.268, 10.115, 8.304], [1.043, 3.939, 7.956], [8.203, 4.44, 5.417], [8.042, 9.279, 8.626], [6.623, 5.854, 11.029], [0.52, 9.612, 11.865], [0.118, 8.753, 9.502], [4.459, 1.349, 6.421], [1.79, 9.792, 14.018], [0.972, 0.906, 5.145], [6.075, 7.78, 9.345], [0.024, 10.211, 5.723], [2.42, 5.031, 11.608], [4.045, 9.175, 6.192], [6.286, 1.477, 10.976], [6.815, 3.069, 7.2], [0.403, 8.743, 5.202], [2.076, 5.134, 7.562], [9.358, 0.05, 8.413], [3.682, 5.298, 7.783], [0.218, 3.483, 5.008], [10.279, 6.094, 5.319], [7.656, 1.917, 5.082], [2.753, 6.59, 11.238], [10.304, -0.264, 15.847], [8.979, 6.383, 9.857], [2.97, 1.795, 13.567], [0.621, 7.326, 5.942], [4.047, 5.459, 9.329], [7.479, 1.832, 11.922], [6.457, 9.408, 9.201], [8.576, 8.801, 11.42], [2.228, 7.192, 5.731], [1.987, 9.336, 12.528], [4.264, 2.882, 5.892], [7.805, 0.562, 5.946], [8.265, 0.832, 7.492], [3.318, 1.404, 12.064], [6.093, 2.397, 9.593], [6.283, 5.203, 8.673], [6.435, 10.212, 5.942], [4.238, 3.925, 7.15], [2.566, 4.926, 15.805], [4.31, 6.599, 7.03], [1.703, 6.782, 9.978], [3.308, 7.849, 6.74], [1.566, 3.716, 11.108], [1.165, 7.748, 8.838], [9.629, 0.408, 9.946], [7.058, 3.302, 5.63], [9.874, 9.405, 10.779], [4.372, 6.927, 11.084], [5.545, 3.432, 5.013], [0.199, 7.421, 7.526], [3.011, 10.316, 11.728], [7.648, -0.146, 19.303], [5.097, 8.626, 17.561], [4.815, 3.384, 21.732], [0.933, 3.387, 23.206], [6.501, 8.655, 19.097], [3.834, 7.021, 17.762], [6.23, 5.139, 21.249], [3.701, 5.134, 21.444], [3.375, -0.117, 23.254], [5.114, -0.092, 19.507], [7.478, 1.633, 22.832], [1.059, 5.052, 19.152], [8.952, 5.134, 21.444], [7.479, 8.633, 22.832], [2.555, 8.729, 17.472], [10.327, -0.078, 19.484], [7.501, 3.432, 18.971], [8.624, 6.883, 23.256], [6.184, 3.387, 23.204], [6.228, 1.637, 21.247], [3.756, 3.35, 18.036], [2.23, 8.632, 22.834], [8.451, 4.52, 15.079], [10.438, 1.653, 17.49], [2.229, 5.133, 22.835], [4.816, 6.884, 21.733], [7.824, 8.569, 17.419], [10.36, 6.855, 19.648], [2.229, 1.633, 22.832], [0.934, -0.113, 23.206], [2.143, 4.682, 17.381], [10.067, 3.384, 21.732], [10.066, 6.886, 21.732], [0.933, 6.889, 23.208], [0.979, 1.638, 21.249], [2.371, 3.389, 19.491], [5.082, 1.741, 17.597], [9.064, 6.937, 18.004], [6.346, 5.185, 19.126], [3.702, 8.633, 21.444], [10.323, 3.351, 19.558], [10.013, 4.515, 13.942], [8.625, -0.117, 23.255], [1.268, 4.982, 14.819], [9.155, -0.16, 17.715], [5.086, 3.374, 19.62], [3.374, 6.881, 23.257], [3.701, 1.636, 21.443], [7.609, 6.909, 19.449], [8.951, 8.635, 21.444], [3.815, -0.119, 17.848], [3.375, 3.383, 23.258], [2.336, 6.785, 19.099], [10.065, -0.115, 21.731], [2.377, -0.106, 19.358], [6.53, 1.588, 19.061], [10.158, 5.225, 17.685], [4.814, -0.115, 21.731], [6.183, -0.112, 23.205], [0.98, 5.139, 21.25], [8.952, 1.635, 21.442], [6.183, 6.887, 23.208], [1.301, 8.633, 19.179], [0.98, 8.637, 21.248], [2.508, 1.658, 17.591], [0.282, 3.559, 12.051], [7.48, 5.133, 22.834], [6.23, 8.637, 21.249], [5.062, 6.943, 19.542], [3.684, 0.282, 15.811], [8.625, 3.383, 23.257], [1.144, 1.67, 19.172], [2.482, 2.386, 11.07], [4.893, 1.594, 11.775], [1.542, 1.176, 15.431], [7.797, 1.369, 17.31], [10.392, 8.524, 17.762], [9.302, 6.977, 15.739], [8.897, 3.389, 17.187], [5.006, 1.871, 15.058], [3.474, 3.544, 15.71], [4.82, 5.13, 17.756], [8.765, 5.244, 12.302], [9.607, 1.524, 12.557], [3.328, 6.356, 15.845], [0.779, 8.121, 15.571], [7.226, 6.601, 15.504], [8.137, 6.857, 7.976], [7.499, 5.508, 17.372], [6.755, 7.966, 12.302]]}, "run_times": ["melt and quench of 2 cells with the learned potential PET-MAD, 64 runs (162 atoms): 2,107 to 6,017 s each on 4 vCPUs (AMD EPYC, Intel Xeon).", "r²SCAN relaxation, 128 runs (162 atoms): 150 to 1,161 s each on 16 vCPUs (AMD EPYC, Intel Xeon).", "HSE06 single point, 4 runs (162 atoms): 513 to 1,019 s each on 16 vCPUs (AMD EPYC, Intel Xeon)."]}